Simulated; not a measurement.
{"formula": "TiNi6In", "space_group": "P4/mmm", "property": "magnetic moments under pressure", "method": {"name": "r²SCAN, from cells of slightly less and more volume with the shape and atoms relaxed, at 0 K", "program": "dft", "known_error": "In our tests of r²SCAN on three strongly magnetic metals, the net moment's fall with pressure was within 12% of the measured one in two of them, but three times too small in YFe₂, and in 29 crystals whose d ln m/d ln V was 1 or more, another meta-GGA found no magnetic order in half, and typically differed by a factor of two in the rest."}, "caution": "The crystal's structure or ground state is in some doubt; see the notes after the results.", "structure": {"cell": {"a": 3.64, "c": 7.232}, "sites": [["Ti", "1a", 0, 0, 0], ["Ni", "1c", 0.5, 0.5, 0], ["Ni", "1d", 0.5, 0.5, 0.5], ["Ni", "4i", 0, 0.5, 0.2382], ["In", "1b", 0, 0, 0.5]], "relaxed_in": "r²SCAN", "starting_structure": "a guess, made by putting other elements into another crystal's structure, and relaxing or resizing it with learned potentials"}, "values": {"log_moment_slope_with_log_volume": 2.0, "hydrostatic_bulk_modulus_GPa": 192}, "ground_state": {"method": "r²SCAN", "program": "dft", "energy_above_hull_meV_per_atom": 25, "magnetic_order": "ferromagnetic", "kind_of_order_is_decided_in_this_method": false}, "notes_on_the_results": {"notes": ["With 2% less and more volume (steps of 0.02 in ln V), and the shape and atoms relaxed, in the same magnetic order, the pressure changes by +4.02 and −3.66 GPa, which is a bulk modulus of 192 GPa. Each 1% of volume changes a by 0.33% and c by 0.33%.", "The integral of the spin density's size, which is 0.14 μB per atom, changes by −3.89% when squeezed and by +4.11% when stretched, so d ln m/d ln V is 2.00. The net moment changes by −0.012 and +0.013 μB per formula unit.", "The remaining notes are on the crystal's structure and ground state.", "The magnetic order is undecided, since the lowest states are too close to rank with confidence. DFT often gives a metal weak moments that the real one lacks, so this one's may not be real."]}, "run_times": {"this_property": ["r²SCAN relaxation in a fixed cell, 5 runs (8 atoms, 968 k-points, spin-polarised): from 10 s (1 step) to 45 s (3 steps) on 16 vCPUs, summing to 1.8 min."]}}